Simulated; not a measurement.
{"series": "The resistance that guests add to the Σ9 (111)/(-1-15)[1-10] asymmetric tilt boundary of Cu (fcc)", "what_changes": "the guest", "about": "These values are gathered from the members' own records, and the series may have further members that aren't given here. A pair of members is compared in the methods that have both. The methods disagree on it if two put it in opposite orders, each by more than any stated margin, and it's otherwise too close to tell if one is within that margin. Signs are counted likewise. A percentage is null where the mean size is within the margin. Agreement between methods doesn't show that they're right.", "quantities": [{"quantity": "the added specific resistance at 3.01 guests per nm², in fΩ m²", "methods_and_checks": ["Landauer transmission from plane-wave DFT, in r²SCAN, PBEsol and LAK (the meta-GGA of Lebeda, Aschebrock and Kümmel), across one flat, ordered boundary that r²SCAN relaxed from potentials' proposals. The resistance leaves out the perfect crystals' ballistic one. We found no usable measurement of what a known amount of an impurity adds to a boundary's resistance. On elemental metals' clean boundaries this method missed its lab check, as in earlier studies, since real polycrystals resisted up to several times as much. The guests are an ordered array, relaxed from the lowest site that a dilute search found."], "members": [{"member": "Ag", "note": "The clean boundary has 0.143 fΩ m² in r²SCAN. A lower candidate was set aside, since its grains had distorted to their middles or its relaxation hadn't ended. In r²SCAN and PBEsol and LAK this cell or the clean one lacks the second, refined self-consistent run, so their difference is less sure.", "r²SCAN": 0.013, "PBEsol": 0.013, "LAK": 0.014}, {"member": "C", "note": "The clean boundary has 0.143 fΩ m² in r²SCAN. A lower candidate was set aside, since its grains had distorted to their middles or its relaxation hadn't ended. In r²SCAN and PBEsol and LAK this cell or the clean one lacks the second, refined self-consistent run, so their difference is less sure.", "r²SCAN": 0.231, "PBEsol": 0.227, "LAK": 0.24}, {"member": "Cl", "note": "The clean boundary has 0.143 fΩ m² in r²SCAN. A lower candidate was set aside, since its grains had distorted to their middles or its relaxation hadn't ended. From its start at the searched site the grains slid by 0.3 Å, and neighbours' distances changed by up to 1.1 Å. So the boundary has changed its form, and the added resistance includes that. In r²SCAN and PBEsol and LAK this cell or the clean one lacks the second, refined self-consistent run, so their difference is less sure.", "r²SCAN": 0.325, "PBEsol": 0.307, "LAK": 0.335}, {"member": "N", "note": "The clean boundary has 0.143 fΩ m² in r²SCAN. A lower candidate was set aside, since its grains had distorted to their middles or its relaxation hadn't ended. In r²SCAN and PBEsol and LAK this cell or the clean one lacks the second, refined self-consistent run, so their difference is less sure.", "r²SCAN": 0.242, "PBEsol": 0.237, "LAK": 0.245}, {"member": "O", "note": "The clean boundary has 0.143 fΩ m² in r²SCAN. A lower candidate was set aside, since its grains had distorted to their middles or its relaxation hadn't ended. In r²SCAN and PBEsol and LAK this cell or the clean one lacks the second, refined self-consistent run, so their difference is less sure.", "r²SCAN": 0.363, "PBEsol": 0.357, "LAK": 0.367}, {"member": "Ru", "note": "The clean boundary has 0.143 fΩ m² in r²SCAN. A lower candidate was set aside, since its grains had distorted to their middles or its relaxation hadn't ended. In r²SCAN and PBEsol and LAK this cell or the clean one lacks the second, refined self-consistent run, so their difference is less sure.", "r²SCAN": 0.196, "PBEsol": 0.194, "LAK": 0.195}, {"member": "S", "note": "The clean boundary has 0.143 fΩ m² in r²SCAN. A lower candidate was set aside, since its grains had distorted to their middles or its relaxation hadn't ended. In r²SCAN and PBEsol and LAK this cell or the clean one lacks the second, refined self-consistent run, so their difference is less sure.", "r²SCAN": 0.229, "PBEsol": 0.218, "LAK": 0.237}, {"member": "Ta", "note": "The clean boundary has 0.143 fΩ m² in r²SCAN. A lower candidate was set aside, since its grains had distorted to their middles or its relaxation hadn't ended. From its start at the searched site the grains slid by 0.4 Å, and neighbours' distances changed by up to 0.3 Å. So the boundary has changed its form, and the added resistance includes that. In r²SCAN and PBEsol and LAK this cell or the clean one lacks the second, refined self-consistent run, so their difference is less sure.", "r²SCAN": 0.3, "PBEsol": 0.301, "LAK": 0.3}], "agreement": {"margin": 0.0043, "all methods": {"on_each_member's_sign": {"agree": 8, "disagree": 0}, "on_each_pair's_order": {"agree": 27, "disagree": 0, "too_close_to_tell": 1}}, "PBEsol against r²SCAN": {"on_each_member's_sign": {"agree": 8, "disagree": 0}, "on_each_pair's_order": {"agree": 27, "disagree": 0, "too_close_to_tell": 1}, "mean_difference": -0.00563, "mean_absolute_difference_as_percent_of_the_mean_size": 2.5, "mean_absolute_difference_in_changes_between_members_as_percent_of_their_mean_size": 6.1}, "LAK against r²SCAN": {"on_each_member's_sign": {"agree": 8, "disagree": 0}, "on_each_pair's_order": {"agree": 27, "disagree": 0, "too_close_to_tell": 1}, "mean_difference": 0.00425, "mean_absolute_difference_as_percent_of_the_mean_size": 1.9, "mean_absolute_difference_in_changes_between_members_as_percent_of_their_mean_size": 4.3}}}, {"quantity": "the added specific resistance at 1.0 guests per nm², in fΩ m²", "methods_and_checks": [{"for": ["Al", "C", "Ni", "Ru", "S"], "about": "Landauer transmission from plane-wave DFT, in r²SCAN, PBEsol and LAK (the meta-GGA of Lebeda, Aschebrock and Kümmel), across one flat, ordered boundary that r²SCAN relaxed from potentials' proposals. The resistance leaves out the perfect crystals' ballistic one. We found no usable measurement of what a known amount of an impurity adds to a boundary's resistance. On elemental metals' clean boundaries this method missed its lab check, as in earlier studies, since real polycrystals resisted up to several times as much. The guests are an ordered array, relaxed from the lowest site that a dilute search found."}, {"for": ["Co"], "about": "The resistance leaves out the perfect crystals' ballistic one. We found no usable measurement of what a known amount of an impurity adds to a boundary's resistance. On elemental metals' clean boundaries this method missed its lab check, as in earlier studies, since real polycrystals resisted up to several times as much. The guests are an ordered array, relaxed from the lowest site that a dilute search found."}], "members": [{"member": "Al", "note": "The clean boundary has 0.143 fΩ m² in r²SCAN. A lower candidate was set aside, since its grains had distorted to their middles or its relaxation hadn't ended. In r²SCAN and PBEsol and LAK this cell or the clean one lacks the second, refined self-consistent run, so their difference is less sure.", "r²SCAN": 0.003, "PBEsol": 0.001, "LAK": 0.005}, {"member": "C", "note": "The clean boundary has 0.143 fΩ m² in r²SCAN. A lower candidate was set aside, since its grains had distorted to their middles or its relaxation hadn't ended. In r²SCAN and PBEsol and LAK this cell or the clean one lacks the second, refined self-consistent run, so their difference is less sure.", "r²SCAN": 0.095, "PBEsol": 0.092, "LAK": 0.098}, {"member": "Co", "PBEsol": 0.097, "LDA": 0.091}, {"member": "Ni", "note": "The clean boundary has 0.143 fΩ m² in r²SCAN. A lower candidate was set aside, since its grains had distorted to their middles or its relaxation hadn't ended. In r²SCAN the guest hardly binds to this boundary, if at all, so it wouldn't gather there. Its site lies 2.2 Å from the plane. In r²SCAN and PBEsol and LAK this cell or the clean one lacks the second, refined self-consistent run, so their difference is less sure.", "r²SCAN": 0.007, "PBEsol": 0.007, "LAK": 0.007}, {"member": "Ru", "note": "The clean boundary has 0.143 fΩ m² in r²SCAN. A lower candidate was set aside, since its grains had distorted to their middles or its relaxation hadn't ended. In r²SCAN and PBEsol and LAK this cell or the clean one lacks the second, refined self-consistent run, so their difference is less sure.", "r²SCAN": 0.135, "PBEsol": 0.134, "LAK": 0.134}, {"member": "S", "note": "The clean boundary has 0.143 fΩ m² in r²SCAN. A lower candidate was set aside, since its grains had distorted to their middles or its relaxation hadn't ended. In r²SCAN and PBEsol and LAK this cell or the clean one lacks the second, refined self-consistent run, so their difference is less sure.", "r²SCAN": 0.13, "PBEsol": 0.126, "LAK": 0.134}], "agreement": {"margin": 0.0043, "r²SCAN against PBEsol": {"on_each_member's_sign": {"agree": 4, "disagree": 0, "too_close_to_tell": 1}, "on_each_pair's_order": {"agree": 9, "disagree": 0, "too_close_to_tell": 1}, "mean_difference": 0.002, "mean_absolute_difference_as_percent_of_the_mean_size": 2.8, "mean_absolute_difference_in_changes_between_members_as_percent_of_their_mean_size": 2.6}, "LAK against PBEsol": {"on_each_member's_sign": {"agree": 4, "disagree": 0, "too_close_to_tell": 1}, "on_each_pair's_order": {"agree": 8, "disagree": 0, "too_close_to_tell": 2}, "mean_difference": 0.0036, "mean_absolute_difference_as_percent_of_the_mean_size": 5.0, "mean_absolute_difference_in_changes_between_members_as_percent_of_their_mean_size": 5.7}}}]}